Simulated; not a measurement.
{"formula": "Al2GeSe", "space_group": "I-42d", "property": "lattice thermal conductivity", "of": {"temperature_K": 600}, "method": {"name": "the phonons' Boltzmann equation with three-phonon, four-phonon and isotope scattering, and wave-like tunnelling between branches, on forces from r²SCAN", "program": "The DFT code, phono3py 4.13 and FourPhonon 1.3, with our own scripts for the force constants", "known_error": "In our test of r²SCAN near 300 K on 44 crystals that are bonded in three dimensions, it lay typically 13% above single crystals' measured values and 50% above polycrystals', and one in ten was off by a factor of 2."}, "notes": ["The crystal is taken as perfectly ordered, and any mixing of its elements on one kind of site, as in a solid solution, would usually lower the conductivity, and greatly if their masses differ widely.", "The conductivity is a mean over directions, for the perfect lattice as it is at 0 K, whether or not that survives to this temperature.", "The force constants were fitted to the forces in 140 randomly displaced supercells, with Born charges found by perturbation theory with r²SCAN.", "The strongest bonds set the cubic forces' share, which says little of a loosely held atom.", "The carriers' medians are weighted by the heat that each mode carries, and that of the free path needn't be the product of the other two. These medians follow whichever modes still carry the heat, so more scattering can raise them.", "Branches are counted from the lowest at each wavevector.", "The phonons' mesh has 1,210 wavevectors, and a listed mode's share of the heat is that of all its equivalent wavevectors together. The modes nearest Γ also stand for the longer waves that the mesh misses, so their shares, and those of the lowest frequencies, depend on the mesh. The four-phonon rates are sampled at random, so the lifetime and share of a mode that is scattered mostly that way can be far off.", "Tunnelling between branches is in the conductivity, and is left out of the shares of the heat and of the medians. Tunnelling isn't calculated again for any figure in grains, with one isotope or without four-phonon scattering.", "The grains' walls are taken to scatter every phonon.", "Wavevectors q are in the reciprocal axes of the conventional cell.", "The remaining notes are on the crystal's structure and ground state.", "The gap in r²SCAN is typically 20 to 30% too narrow, by our tests."], "values": {"conductivity_W_per_m_K": 10, "conductivity_by_axis_W_per_m_K": {"a": 10, "b": 10, "c": 9.9}, "isotopically_pure_conductivity_W_per_m_K": 10, "conductivity_in_100_nm_grains_W_per_m_K": 5.4, "lattice_thermal_diffusivity_mm2_per_s": 6.0, "isochoric_heat_capacity_MJ_per_m3_K": 1.7, "heat_carriers": {"median_free_path_nm": 97, "median_speed_km_per_s": 2.8, "median_lifetime_ps": 33, "percent_of_heat_capacity_that_carries_half_the_heat": 0.98}, "frequency_below_which_heat_is_carried_cm-1": {"50%": 50, "90%": 116}, "percent_of_heat_by_frequency_cm-1": {"0 to 20": 8, "20 to 40": 28, "40 to 60": 24, "60 to 80": 11, "80 to 100": 9, "100 to 120": 13, "120 to 140": 5, "over 140": 3}, "percent_of_heat_by_branch": {"1": 28, "2": 25, "3": 22, "4": 2, "5": 3, "6": 5, "7 to 24": 16}, "modes_that_carry_the_most_heat": [{"branch": 3, "at": "q = (1/11, 0, 0)", "equivalent_wavevectors": 4, "frequency_cm-1": 27, "speed_km_per_s": 5.0, "lifetime_ps": 170, "percent_of_heat": 5.6}, {"branch": 2, "at": "q = (1/11, 0, 0)", "equivalent_wavevectors": 4, "frequency_cm-1": 19, "speed_km_per_s": 3.5, "lifetime_ps": 340, "percent_of_heat": 5.2}, {"branch": 3, "at": "q = (1/11, 0, 1/5)", "equivalent_wavevectors": 8, "frequency_cm-1": 44, "speed_km_per_s": 5.4, "lifetime_ps": 46, "percent_of_heat": 3.1}, {"branch": 1, "at": "q = (1/11, 0, 1/5)", "equivalent_wavevectors": 8, "frequency_cm-1": 20, "speed_km_per_s": 2.6, "lifetime_ps": 180, "percent_of_heat": 2.8}, {"branch": 3, "at": "q = (0, 0, 1/5)", "equivalent_wavevectors": 2, "frequency_cm-1": 30, "speed_km_per_s": 5.2, "lifetime_ps": 140, "percent_of_heat": 2.7}, {"branch": 3, "at": "q = (1/11, 1/11, 0)", "equivalent_wavevectors": 4, "frequency_cm-1": 42, "speed_km_per_s": 5.4, "lifetime_ps": 67, "percent_of_heat": 2.2}, {"branch": 2, "at": "q = (1/11, 0, 1/5)", "equivalent_wavevectors": 8, "frequency_cm-1": 28, "speed_km_per_s": 3.5, "lifetime_ps": 65, "percent_of_heat": 1.9}, {"branch": 2, "at": "q = (1/11, 1/11, 1/5)", "equivalent_wavevectors": 8, "frequency_cm-1": 27, "speed_km_per_s": 2.7, "lifetime_ps": 130, "percent_of_heat": 1.9}], "heat_capacity_weighted_anharmonic_linewidth_percent_of_frequency": 1.9, "cubic_forces_at_classical_thermal_displacements_percent_of_harmonic": 25, "four_phonon_percent_of_heat_carrying_phonons_scattering": 18, "tunnelling_percent_of_conductivity": 3}, "structure": {"cell": {"a": 5.723, "c": 11.576}, "sites": [["Al", "8d", 0.2317, 0.25, 0.125], ["Ge", "4a", 0, 0, 0], ["Se", "4b", 0, 0, 0.5]], "relaxed_in": "r²SCAN", "starting_structure": "a calculated one from the Alexandria database"}, "ground_state": {"method": "r²SCAN", "program": "dft", "energy_above_hull_meV_per_atom": 13, "magnetic_order": "none"}, "notes_on_the_results": {"notes": ["The conductivity would be 22% higher without four-phonon scattering, and unchanged in the relaxation-time approximation.", "Our own correction for the longest sound waves, which phono3py's mesh samples poorly, gives 13% of the conductivity.", "A separate calculation of its harmonic spectrum, by frozen waves, found no imaginary mode at its own wavevectors."]}, "run_times": {"this_property": ["Drawing of randomly displaced supercells: 1 s on 4 vCPUs (Intel Xeon).", "r²SCAN single point, 80 runs: from 5 s (32 atoms, 12 k-points) to 31 s (40 atoms, 12 k-points) on 16 vCPUs, summing to 13 min.", "r²SCAN single point, 64 runs: from 9 s (24 atoms, 12 k-points) to 26 s (32 atoms, 9 k-points) on 4 vCPUs (AMD EPYC), summing to 17 min.", "r²SCAN DFPT permittivity and Born charges with their ground state (8 atoms, 75 k-points, 75-point k-mesh for the density and further k-points of its own for the field's response): 28 s on 4 vCPUs (AMD EPYC).", "phono3py and FourPhonon, phonon Boltzmann transport with three-phonon scattering and randomly sampled four-phonon processes, after a fit of force constants to given forces (8 atoms, 1,210 three-phonon q-points): 2.9 min on 16 vCPUs (Intel Xeon).", "Together these used 5.4 vCPU-hours."]}}